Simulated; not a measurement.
{"series": "Guests making the same hops into vacancies of amorphous Ru₇₀Ta₃₀, in which only the guest changes", "guest": "Zr", "host": "amorphous Ru₇₀Ta₃₀", "what": "One Zr atom on a site of Ru, hopping into a vacancy of that site's element beside it. A real glass needn't diffuse by vacancies, which can close up, above all when it's warm.", "method": "Plane-wave PAW DFT in our DFT code, in neutral cells at the host's own lattice, with a Gaussian smearing of 0.1 eV and no vibrational terms. r²SCAN relaxed the atoms to about 0.025 eV/Å, and ran climbing-image elastic bands to 0.06, at the one k-point (¼, ¼, ¼) and without the program's default test that a top has only one unstable direction. Its energies are single points with a search for lower electronic states, on a shifted 2×2×2 mesh, with a smooth cutoff centred on 510 eV, and are extrapolated to no smearing. PBEsol and RPBE have the same structures, scaled to the host's volume in that functional, with no relaxation or search of their own, so a very low barrier can come out negative. They start from r²SCAN's state, or for a foreign guest from V to Ni afresh, with a moment on it.", "search": "The learned potential PET-MAD-S 1.6 tried 24 random vacancies, each with up to three of its nearest like atoms. 16 stayed open at both ends of a hop with a barrier, and each took its easiest such hop. r²SCAN ran 12 of them for the host's own atom, and these are among those that it confirmed. So they aren't a fair sample of all its sites, and probably favour that atom over a guest. A guest starts from that atom's band. The potential also relaxed three bowed paths for it, and r²SCAN ran the lowest that went another way, if that was about as low. Other neighbours' hops, and the vacancy's way back round the guest, weren't tried.", "definitions": "The substitution energy is that of exchanging a host atom for the guest, with both elements as reservoirs. It and the binding count from any lower state to which the host relaxed once its atom was put back (host_settled_by_eV). A vacancy's formation energy is against its own element too. The binding is positive where the guest makes the vacancy cheaper to form. The barrier is the path's top over its start. The activation over the host's own atom is the guest's barrier, less that atom's on the same hop and less the binding. An element's reference is its crystal, relaxed in each functional: hexagonal close-packed Zr; hexagonal close-packed Ru. A rate is (kT/h) exp(−barrier/kT), with that prefactor assumed, for a guest that is already at the start. It ignores the hop back, and so is no rate of diffusion. Neighbours lie within 0.45 Å of the sum of the two covalent radii. Charges and volumes are Bader's, and are null where the program warned of unstable basins at or beside the guest, and for Be, whose charges proved erratic. Moments are Hirshfeld's, and in a host that is otherwise no magnet a small one on the cell alone may be an artefact. atoms_near lists those within 3.6 Å of the guest, by their x, y and z from it in Å. band is at the one k-point, and gives each image's distance of the guest from its start in Å, and its energy in eV. Of the other bands, an unfinished one was usually stopped as too high, so its top is no saddle, and one to no well ends under 0.05 eV below its top. band's_warnings are the program's own codes. estimated_change_at_a_relaxed_volume_eV comes from the pressures and the bulk modulus, and isn't included in any value.", "lab_check": "This missed its check. In 14 cases in glasses of metals alone, changes between guests in the main method's mean activation over the host's own atom were set against those in measured activation energies of diffusion (Hahn et al., 1987; Dörner and Mehrer, 1991; Sharma et al., 1994; Faupel et al., 2003). They were off by a mean of 0.28 eV, or 99% of their measured size, and 3 of the 6 over 0.3 eV had the right sign. No barrier, binding, substitution energy or vacancy's energy was checked by itself.", "known_errors": "Sites differ, and one guest's barriers in one host scatter by a median 60% of their mean. A missed path leaves a barrier too high. Twice as many bowed paths from another seed moved 48 barriers by a mean of 0.000 eV (0.0% of their mean size). Going from the one k-point to the mesh moved 1309 barriers of voids and vacancies by a mean of 0.05 eV (5% of their mean size), and a 3×3×3 mesh then moved 16 voids' barriers by a mean of 0.02 eV (1% of their mean size). VASP's r²SCAN, on the same structures, differed from 23 barriers by a mean of 0.005 eV (0.5% of their mean size). The test of a top's order left 13 voids' barriers unchanged, 12 of them in metallic glasses. Three more, in trial cells of nitrides, gave no comparison, as the repeat found a lower start. No larger cell was tried.", "the_host": {"cells": "3 periodic cells with no surface, chosen from four or five for a low energy and no strong Bragg peak, though so small a cell can be partly ordered or demixed. Learned potentials quenched them from the melt (NEP89, under 1 GPa, at about 100 K/ps; PET-MAD-S 1.6 at about 60 K/ps). The learned PET-MAD-S 1.6 annealed each briefly and kept whichever of 460 or more local disturbances, swaps of unlike atoms among them, lowered it, and r²SCAN relaxed it to about zero stress. Such a glass can still settle further, and a deposited film can be more porous, less pure or crystalline.", "atoms_in_a_cell": {"Ru": 70, "Ta": 30}, "in_r²SCAN_without_spin": {"density_g_cm3": 13.65, "one_cell's_rough_bulk_modulus_GPa": 280, "states_at_the_Fermi_level_per_eV_and_atom": 0.82, "mean_Bader_charges_e": {"Ru": -0.55, "Ta": 1.28}}}, "over_the_hops": {"on_Ru_sites": {"substitution_energy_eV": {"count": 4, "mean": {"r²SCAN": 0.07, "PBEsol": 0.11, "RPBE": 0.08}, "r²SCAN's_range": [-0.28, 0.71], "r²SCAN's_standard_error": 0.23, "methods'_agreement_beyond_0.05_eV": {"on_each_member's_sign": {"agree": 4, "disagree": 0}, "on_each_pair's_order": {"agree": 5, "disagree": 0, "too_close_to_tell": 1}}}, "binding_to_the_vacancy_eV": {"count": 2, "mean": {"r²SCAN": 0.96, "PBEsol": 0.96, "RPBE": 0.91}, "r²SCAN's_range": [0.45, 1.48], "r²SCAN's_standard_error": 0.52, "methods'_agreement_beyond_0.05_eV": {"on_each_member's_sign": {"agree": 2, "disagree": 0}, "on_each_pair's_order": {"agree": 1, "disagree": 0}}}, "barrier_eV": {"count": 2, "mean": {"r²SCAN": 0.29, "PBEsol": 0.17, "RPBE": 0.22}, "r²SCAN's_range": [0.16, 0.42], "r²SCAN's_standard_error": 0.13, "methods'_agreement_beyond_0.05_eV": {"on_each_member's_sign": {"agree": 2, "disagree": 0}, "on_each_pair's_order": {"agree": 1, "disagree": 0}}}, "activation_over_the_host's_own_atom_eV": {"count": 2, "mean": {"r²SCAN": -1.38, "PBEsol": -1.36, "RPBE": -1.28}, "r²SCAN's_range": [-1.75, -1.01], "r²SCAN's_standard_error": 0.37, "methods'_agreement_beyond_0.05_eV": {"on_each_member's_sign": {"agree": 2, "disagree": 0}, "on_each_pair's_order": {"agree": 1, "disagree": 0}}}}}, "hops": [{"hop": 1, "cell": 1, "between_sites_of": "Ru", "no_barrier": "From both sites the guest relaxed to within 1 Å of one place, so it makes no hop between them.", "no_binding": "The guest's places with and without the vacancy are 2.0 Å apart, so the difference between two sites would count as binding.", "doubts": ["At the start, the guest lies over 1 Å from its place in the hop of the host's own atom."], "substitution_energy_eV": {"r²SCAN": -0.24, "PBEsol": -0.16, "RPBE": -0.22}, "barrier_of_the_host's_own_atom_eV": {"r²SCAN": 0.1, "PBEsol": 0.12, "RPBE": 0.08}, "vacancy's_formation_energy_with_no_guest_eV": {"r²SCAN": 2.26, "PBEsol": 2.39, "RPBE": 2.13}, "in_r²SCAN": {"with_no_vacancy": {"distance_from_the_site_Å": 0.9, "neighbours": {"Ru": {"count": 9, "shortest_Å": 2.6, "mean_Å": 2.92}, "Ta": {"count": 5, "shortest_Å": 2.85, "mean_Å": 3.15}}, "charge_e": 1.48, "volume_Å³": 12.8, "moment_μB": 0.0}, "at_the_start": {"neighbours": {"Ru": {"count": 8, "shortest_Å": 2.55, "mean_Å": 2.86}, "Ta": {"count": 5, "shortest_Å": 2.99, "mean_Å": 3.21}}, "charge_e": 1.48, "volume_Å³": 13.6, "moment_μB": 0.0, "atoms_near": "Ru 1.94 0.65 -1.53; Ru -1.24 1.59 1.73; Ru 1.89 -1.87 -0.90; Ru 2.68 -0.13 1.17; Ru -1.03 -1.15 2.49; Ru -1.99 2.02 -0.77; Ta -2.89 -0.70 -0.26; Ta 1.63 2.30 1.04; Ru -1.00 -2.85 0.28; Ru 1.17 -2.35 1.58; Ta -0.48 -2.35 -2.00; Ta 0.73 0.58 3.13"}}}, {"hop": 2, "cell": 1, "between_sites_of": "Ru", "barrier_eV": {"r²SCAN": 0.16, "PBEsol": 0.14, "RPBE": 0.16}, "substitution_energy_eV": {"r²SCAN": -0.28, "PBEsol": -0.33, "RPBE": -0.29}, "binding_to_the_vacancy_eV": {"r²SCAN": 0.45, "PBEsol": 0.47, "RPBE": 0.42}, "activation_over_the_host's_own_atom_eV": {"r²SCAN": -1.01, "PBEsol": -0.91, "RPBE": -0.87}, "barrier_of_the_host's_own_atom_eV": {"r²SCAN": 0.73, "PBEsol": 0.59, "RPBE": 0.6}, "vacancy's_formation_energy_with_no_guest_eV": {"r²SCAN": 1.23, "PBEsol": 1.34, "RPBE": 1.17}, "log10_of_the_hop's_rate_per_s": {"100 °C": {"r²SCAN": 10.7, "PBEsol": 11.0, "RPBE": 10.8, "spread": 0.3}, "400 °C": {"r²SCAN": 12.0, "PBEsol": 12.1, "RPBE": 12.0, "spread": 0.1}}, "in_r²SCAN": {"with_no_vacancy": {"distance_from_the_site_Å": 0.1, "neighbours": {"Ru": {"count": 10, "shortest_Å": 2.62, "mean_Å": 2.95}, "Ta": {"count": 4, "shortest_Å": 2.8, "mean_Å": 3.01}}, "charge_e": 1.4, "volume_Å³": 12.8, "moment_μB": 0.0}, "at_the_start": {"neighbours": {"Ru": {"count": 9, "shortest_Å": 2.6, "mean_Å": 2.98}, "Ta": {"count": 5, "shortest_Å": 2.8, "mean_Å": 3.14}}, "charge_e": 1.45, "volume_Å³": 13.6, "moment_μB": 0.0, "atoms_near": "Ru -0.97 1.71 1.70; Ru -0.61 0.26 -2.66; Ta -2.19 -1.28 -1.17; Ta 1.70 1.56 1.61; Ru 1.85 -1.34 -1.69; Ru -2.14 -0.87 1.70; Ru 2.08 -1.76 0.95; Ru 0.22 -3.03 -0.63; Ru 3.07 0.49 -0.31; Ta 1.67 1.40 -2.34; Ru 0.22 -0.31 3.20; Ta -0.27 -2.57 2.02; Ru -3.19 1.17 0.52"}, "at_the_top": {"neighbours": {"Ru": {"count": 11, "shortest_Å": 2.61, "mean_Å": 3.2}, "Ta": {"count": 5, "shortest_Å": 2.74, "mean_Å": 3.13}}, "charge_e": 1.44, "volume_Å³": 14.2, "moment_μB": 0.0, "atoms_near": "Ru -0.93 1.19 2.12; Ru -0.46 -0.21 -2.63; Ta 1.84 0.78 1.88; Ta -1.96 -1.79 -1.16; Ru -1.92 -1.38 1.75; Ru 1.88 -1.70 -1.64; Ta 1.82 0.95 -2.37; Ru -2.99 0.71 0.62; Ru 3.23 0.15 -0.32; Ru 2.33 -2.09 0.87; Ta -2.46 1.49 -1.62; Ru 0.39 -3.38 -0.50; Ta 0.09 -2.82 2.17; Ru 2.12 2.82 -0.64"}, "moving_most_across_the_top": "the guest", "jump_Å": 1.58, "neighbours_left_behind": 5, "other_atoms_that_moved_over_1_Å": [], "band": [[0.0, 0.0], [0.1, 0.05], [0.1, 0.06], [0.5, 0.12], [0.8, 0.07], [1.3, -0.14], [1.5, -0.23], [1.5, -0.19], [1.5, -0.06], [1.6, 0.03], [1.6, 0.03]], "band's_warnings": ["neb_end_point"], "moved_with_spin": false, "rise_in_the_cell's_pressure_from_start_to_top_GPa": 0.07, "estimated_change_at_a_relaxed_volume_eV": {"barrier": 0.0}}}, {"hop": 3, "cell": 2, "between_sites_of": "Ru", "doubts": ["Some of these results are doubtful; see the notes after them."], "barrier_eV": {"r²SCAN": 0.42, "PBEsol": 0.2, "RPBE": 0.28}, "end_over_start_eV": {"r²SCAN": -0.25, "PBEsol": -0.57, "RPBE": -0.38}, "substitution_energy_eV": {"r²SCAN": 0.09, "PBEsol": 0.23, "RPBE": 0.15}, "binding_to_the_vacancy_eV": {"r²SCAN": 1.48, "PBEsol": 1.46, "RPBE": 1.39}, "activation_over_the_host's_own_atom_eV": {"r²SCAN": -1.75, "PBEsol": -1.82, "RPBE": -1.68}, "barrier_of_the_host's_own_atom_eV": {"r²SCAN": 0.7, "PBEsol": 0.56, "RPBE": 0.57}, "vacancy's_formation_energy_with_no_guest_eV": {"r²SCAN": 2.41, "PBEsol": 2.62, "RPBE": 2.3}, "log10_of_the_hop's_rate_per_s": {"100 °C": {"r²SCAN": 7.2, "PBEsol": 10.2, "RPBE": 9.1, "spread": 3.0}, "400 °C": {"r²SCAN": 10.0, "PBEsol": 11.7, "RPBE": 11.0, "spread": 1.7}}, "in_r²SCAN": {"with_no_vacancy": {"distance_from_the_site_Å": 0.6, "neighbours": {"Ru": {"count": 11, "shortest_Å": 2.52, "mean_Å": 2.94}, "Ta": {"count": 4, "shortest_Å": 2.86, "mean_Å": 3.19}}, "charge_e": 1.53, "volume_Å³": 12.4, "moment_μB": 0.0}, "at_the_start": {"neighbours": {"Ru": {"count": 11, "shortest_Å": 2.59, "mean_Å": 3.05}, "Ta": {"count": 6, "shortest_Å": 3.04, "mean_Å": 3.44}}, "charge_e": 1.6, "volume_Å³": 13.5, "moment_μB": 0.0, "atoms_near": "Ru -1.20 -1.09 2.02; Ru -0.18 -2.08 -1.71; Ru 0.72 2.39 1.17; Ru 1.60 -1.66 1.58; Ru -0.38 2.52 -1.27; Ta 2.06 1.75 -1.38; Ta -0.39 0.45 -3.02; Ru -2.08 2.30 0.59; Ru 1.86 -0.87 -2.55; Ru -2.38 -2.29 0.09; Ru 3.28 -0.53 -0.39; Ru -3.30 0.06 0.67; Ru 0.81 0.10 3.32; Ta 2.94 0.95 1.73; Ta -0.18 -3.49 0.59; Ta -1.61 1.31 2.88"}, "at_the_top": {"neighbours": {"Ru": {"count": 9, "shortest_Å": 2.57, "mean_Å": 2.9}, "Ta": {"count": 6, "shortest_Å": 2.89, "mean_Å": 3.38}}, "charge_e": 1.5, "volume_Å³": 13.2, "moment_μB": 0.0, "atoms_near": "Ru -0.29 -1.01 2.35; Ru 1.29 1.69 1.53; Ru 0.57 -2.16 -1.39; Ru 0.36 2.60 -0.85; Ru -1.44 2.27 0.94; Ru -2.67 -0.09 1.10; Ta 0.33 0.42 -2.84; Ru -1.70 -2.35 0.47; Ta -1.93 -1.79 -1.97; Ta 2.72 1.63 -0.89; Ru 2.31 -1.51 1.84; Ru 2.60 -0.91 -2.15; Ta -2.08 2.36 -1.63"}, "moving_most_across_the_top": "Ru, 2.6 Å from the guest", "at_the_end": {"neighbours": {"Ru": {"count": 11, "shortest_Å": 2.64, "mean_Å": 3.11}, "Ta": {"count": 6, "shortest_Å": 2.97, "mean_Å": 3.36}}, "charge_e": 1.46, "volume_Å³": 13.8, "moment_μB": 0.0}, "jump_Å": 1.22, "neighbours_left_behind": 3, "other_atoms_that_moved_over_1_Å": ["Ru 1.0", "Ru 1.0"], "band": [[0.0, 0.0], [0.3, 0.12], [0.6, 0.38], [0.8, 0.51], [1.0, 0.39], [1.1, 0.06], [1.2, -0.09], [1.2, -0.15], [1.3, -0.26], [1.3, -0.18], [1.2, -0.15]], "band's_warnings": ["neb_end_point"], "moved_with_spin": false, "rise_in_the_cell's_pressure_from_start_to_top_GPa": -0.33, "estimated_change_at_a_relaxed_volume_eV": {"barrier": 0.0}}, "notes_on_the_results": {"doubts": ["At the start, a host atom lies over 1 Å from its place in the hop of the host's own atom."]}}, {"hop": 4, "cell": 3, "between_sites_of": "Ru", "no_barrier": "From both sites the guest relaxed to within 1 Å of one place, so it makes no hop between them.", "no_binding": "The guest's places with and without the vacancy are 2.0 Å apart, so the difference between two sites would count as binding.", "doubts": ["At the start, the guest lies over 1 Å from its place in the hop of the host's own atom."], "substitution_energy_eV": {"r²SCAN": 0.71, "PBEsol": 0.71, "RPBE": 0.68}, "barrier_of_the_host's_own_atom_eV": {"r²SCAN": 0.39, "PBEsol": 0.33, "RPBE": 0.33}, "vacancy's_formation_energy_with_no_guest_eV": {"r²SCAN": 1.48, "PBEsol": 1.52, "RPBE": 1.36}, "in_r²SCAN": {"with_no_vacancy": {"distance_from_the_site_Å": 0.2, "neighbours": {"Ru": {"count": 8, "shortest_Å": 2.5, "mean_Å": 2.88}, "Ta": {"count": 5, "shortest_Å": 2.68, "mean_Å": 2.92}}, "charge_e": 1.23, "volume_Å³": 12.5, "moment_μB": 0.0}, "at_the_start": {"neighbours": {"Ru": {"count": 7, "shortest_Å": 2.44, "mean_Å": 2.88}, "Ta": {"count": 7, "shortest_Å": 2.77, "mean_Å": 3.28}}, "charge_e": 1.38, "volume_Å³": 13.4, "moment_μB": 0.0, "atoms_near": "Ru -0.87 -0.62 -2.20; Ru 1.64 -1.87 -0.90; Ru 0.92 -1.77 1.79; Ru -0.11 2.64 0.58; Ta 1.90 1.17 1.64; Ta -2.06 1.11 1.94; Ta -2.06 2.09 -1.00; Ta -2.96 -0.76 -0.71; Ru -1.84 -1.78 1.87; Ru -0.44 -3.16 -0.45; Ru 3.21 0.60 -0.55; Ta 0.33 2.08 -2.71"}}}], "run_times": ["r²SCAN relaxations and elastic bands in our DFT code, for a hop into a vacancy, 3 runs (99 atoms): 30 to 74 s each on one H200.", "searches for lower electronic states, and single points in r²SCAN, PBEsol and RPBE, in our DFT code, 6 runs (99 to 100 atoms): 44 to 164 s each on one H200.", "a search for paths on the learned potential PET-MAD-S 1.6, 4 runs (99 atoms): 39 to 532 s each on 4 vCPUs (AMD EPYC, Intel Xeon).", "r²SCAN relaxations and elastic bands in our DFT code, for a hop into a vacancy, 5 runs (99 atoms): 21 to 53 s each on one H100.", "searches for lower electronic states, and single points in r²SCAN, PBEsol and RPBE, in our DFT code, 9 runs (99 to 100 atoms): 47 to 148 s each on one H100.", "r²SCAN relaxations in our DFT code, of a guest on the host's site, 4 runs (100 atoms): 308 to 689 s each on 8 vCPUs (AMD EPYC 9755).", "r²SCAN relaxation of an element's crystal in our DFT code, 2 runs (2 atoms): 12 s each on 8 vCPUs (AMD EPYC).", "PBEsol relaxation of an element's crystal in our DFT code, 2 runs (2 atoms): 8 to 9 s each on 8 vCPUs (AMD EPYC).", "RPBE relaxation of an element's crystal in our DFT code, 2 runs (2 atoms): 8 to 9 s each on 8 vCPUs (AMD EPYC)."]}